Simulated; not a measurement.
{"formula": "In2Sn", "space_group": "I4/mmm", "property": "plasma frequency and Fermi velocity", "method": {"name": "r²SCAN", "program": "The DFT code and BoltzTraP2 26.3.1", "known_error": "In our tests on 28 metals, its plasma frequencies missed the measured ones by 13% in the median and were mostly too high, most of all in the magnets Fe and FeSn, at 1.7 and 2.6 times the measured."}, "notes": ["BoltzTraP2 interpolated the bands from 3124 irreducible k-points. The sums over the Fermi surface are at 300 K, without spin–orbit coupling. The plasma frequency is Drude's, unscreened. All electrons are taken to have one mean free path λ, which isn't calculated. Correlations that make electrons heavier are left out.", "The remaining notes are on the crystal's structure and ground state.", "r²SCAN puts grey tin, the reference for Sn, about 0.1 eV per atom too far below white tin, the metal (against the real difference in Mehl et al., arXiv:2010.07168). So a metal's formation energy can be about 0.1 eV too high for each Sn atom, as our fit to measured intermetallics also finds, with a wide scatter. That changes its energy above the hull only where elemental Sn is a competing phase."], "caution": "The crystal's structure or ground state is in some doubt; see the notes after the results.", "structure": {"cell": {"a": 3.232, "c": 15.382}, "sites": [["In", "4e", 0, 0, 0.3334], ["Sn", "2a", 0, 0, 0]], "relaxed_in": "r²SCAN", "starting_structure": "a calculated one from the Alexandria database"}, "values": {"plasma_frequency_eV": 9.21, "rms_fermi_velocity_1e5_m_per_s": 13.8, "resistivity_times_mean_free_path_1e-16_ohm_m2": 8.37, "lowest_plasma_frequency_eV": 8.88, "highest_plasma_frequency_eV": 9.37, "resistivity_times_mean_free_path_along_best_axis_1e-16_ohm_m2": 8.09, "resistivity_times_mean_free_path_along_worst_axis_1e-16_ohm_m2": 8.99}, "ground_state": {"method": "r²SCAN", "program": "dft", "energy_above_hull_meV_per_atom": 91, "magnetic_order": "none"}, "notes_on_the_results": {"notes": ["The plasma frequency is 9.37 eV in the ab plane and 8.88 along c, with a root mean square of 9.21. On their own k-mesh, these sums have 0.46 states per eV and atom at the Fermi level.", "The resistivity times λ is 8.09 × 10⁻¹⁶ Ω m² in the ab plane and 8.99 along c, with a harmonic mean of 8.37.", "The remaining notes are on the crystal's structure and ground state.", "The crystal's relaxation began in space group Fmmm with 3 atoms in the primitive cell, and ended within 0.03 Å of the higher symmetry of space group I4/mmm.", "Another structure of this formula, one from Alexandria in space group Cmmm, lies 17 meV per atom below the crystal."]}, "run_times": {"this_property": ["r²SCAN single point with band energies, 5 runs (3 atoms, 576 k-points): from 9 s to 15 s (both of those: bands at 320 k-points) on 4 vCPUs (AMD EPYC), summing to 60 s.", "r²SCAN single point with band energies, 2 runs (3 atoms, 576 k-points): 9 s (bands at 1,094 k-points) and 13 s (bands at 3,124 k-points) on 16 vCPUs (AMD EPYC).", "BoltzTraP2, band interpolation and Boltzmann transport, 4 runs (3 atoms, 5 bands): from 11 s (448 irreducible k-points) to 56 s (3,124 irreducible k-points) on 4 vCPUs (Intel Xeon), summing to 93 s.", "Together these used 16 vCPU-minutes."]}}